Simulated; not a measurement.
{"series": "Zn(Me-amd)(C2H5)* (Me-amd is N,N'-dimethylacetamidinate, C4H9N2), on the clean faces of conductors", "what_changes": "the face", "about": "These values are gathered from the members' own records, and the series may have further members that aren't given here. A pair of members is compared in the methods that have both. The methods disagree on it if two put it in opposite orders, each by more than any stated margin, and it's otherwise too close to tell if one is within that margin. Signs are counted likewise. A percentage is null where the mean size is within the margin. Agreement between methods doesn't show that they're right.", "quantities": [{"quantity": "the energy of Zn(Me-amd)(C2H5)(g) → Zn(Me-amd)(C2H5)*, in eV", "methods_and_checks": ["Plane-wave PAW DFT. rev-vdW-DF2 made the structures and vibrations, from starts that learned potentials proposed, and r²SCAN+rVV10, optB88-vdW and RPBE are single points on those structures. optB88-vdW is close kin to rev-vdW-DF2, so their agreement shows little, and RPBE has no dispersion, so it binds large fragments too weakly. A star marks what is adsorbed. Each fragment is alone in its cell on a clean face, where a film that grows is crowded and rough. Energies are electronic, with no zero-point energy unless they say so. Against 9 binding energies of H, O and small molecules on Ru, Rh and Ir, derived from measurements, the mean absolute error was 0.33 eV (29% of the mean size) in rev-vdW-DF2, 0.49 (43%) in r²SCAN+rVV10, 0.33 (29%) in optB88-vdW and 0.29 (25%) in RPBE. In rev-vdW-DF2, all of them were too strong. RPBE's error is mostly that of NH₃ and two alkanes, which it binds too weakly or not at all. In rev-vdW-DF2, 7 differences between them of over 0.2 eV (0.61 on average) were 25% off, and 100% had the right sign. So rev-vdW-DF2 missed our pass mark (0.2 eV and 25%, with differences under 50% off and 85% right in sign). Trends between faces are barely tested. No measured case had a halogen, a precursor or a large ligand, or was on Mo or a compound. In all 26 whole reactions that were checked against tabulated enthalpies (of metal halides, carbonyls and RuO₄), all four methods put the way from the gaseous precursor to the film too far uphill, by a mean 1.6 to 1.9 eV a molecule (47% to 57% of the mean size). Their spread doesn't show this error, and how it's shared among the steps is unknown."], "members": [{"member": "Ir(111)", "rev-vdW-DF2": -3.06, "r²SCAN+rVV10": -3.61, "optB88-vdW": -3.03, "RPBE": -0.57}, {"member": "Ni(111)", "note": "In DFT 4 of its 6 starts didn't stay whole, and the lowest of those became Zn(C2H5)* + Me-amd*, so this minimum may be a high and short-lived one, whose energy is no guide to how strongly the face binds it.", "rev-vdW-DF2": -2.53, "r²SCAN+rVV10": -2.89, "optB88-vdW": -2.6, "RPBE": -0.12}], "agreement": {"margin": 0.05, "all methods but RPBE": {"on_each_member's_sign": {"agree": 2, "disagree": 0}, "on_each_pair's_order": {"agree": 1, "disagree": 0}}, "all methods": {"on_each_member's_sign": {"agree": 2, "disagree": 0}, "on_each_pair's_order": {"agree": 1, "disagree": 0}}, "r²SCAN+rVV10 against rev-vdW-DF2": {"on_each_member's_sign": {"agree": 2, "disagree": 0}, "on_each_pair's_order": {"agree": 1, "disagree": 0}, "mean_difference": -0.455, "mean_absolute_difference_as_percent_of_the_mean_size": 16.3, "mean_absolute_difference_in_changes_between_members_as_percent_of_their_mean_size": 35.8}, "optB88-vdW against rev-vdW-DF2": {"on_each_member's_sign": {"agree": 2, "disagree": 0}, "on_each_pair's_order": {"agree": 1, "disagree": 0}, "mean_difference": -0.02, "mean_absolute_difference_as_percent_of_the_mean_size": 1.8, "mean_absolute_difference_in_changes_between_members_as_percent_of_their_mean_size": 18.9}, "RPBE against rev-vdW-DF2": {"on_each_member's_sign": {"agree": 2, "disagree": 0}, "on_each_pair's_order": {"agree": 1, "disagree": 0}, "mean_difference": 2.45, "mean_absolute_difference_as_percent_of_the_mean_size": 87.7, "mean_absolute_difference_in_changes_between_members_as_percent_of_their_mean_size": 15.1}}}]}